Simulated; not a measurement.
{"formula": "Au3Sn3Sb", "space_group": "P2_1/m", "property": "orbital make-up of the electronic states", "method": {"name": "r²SCAN, with Löwdin's projections of the states", "program": "our DFT code", "known_error": "In our tests on 61 crystals, our DFT code and VASP agreed within 0.05 eV on a centre and 1 point on a share nine times in ten, but another choice of orbitals often changes a share by 10 to 60% of itself, and typically moves a centre by 0.1 eV, or by 0.3 for an early metal's d and 0.7 for a metal's p."}, "notes": ["Our DFT code projects the states on free atoms' orbitals, made orthogonal by Löwdin's method, and our own script averages over energy, so counts and shares are approximate.", "A shell's centre is the mean energy of the middle 80% of its filled states, over all its element's atoms, and its marks are the means around their 10% and 90% points. Its count includes its share of the bonds, so a formally empty shell has one too.", "Energies are from the Fermi level, and states are counted down to −12 eV, or −17 for Sn 5s, Sn 5p, Sb 5s and Sb 5p. A shell may have gaps between its marks, so its centre is a mean and needn't be a level. Weight in a distant band can pull a mark far out, and the centre too.", "Densities of states are of both spins, and are converged to about 5%, except beside narrow peaks and in dips. Those at the Fermi level are averaged over about 0.1 eV, so beside a steep edge they take in its tail.", "The rest of the states lies in shells that aren't named, such as most elements' outer s, or in no orbital, as between the atoms. Most metals' empty p shells aren't projected on, so their neighbours' counts and shares take in part of that weight.", "These states are calculated without spin–orbit coupling, which would split Au 5d, Sb 5p and Sn 5p."], "values": {"filled_shells": {"Au 5d": {"electrons_per_atom": 9.6, "centre_eV": -4.99, "lower_mark_eV": -6.2, "upper_mark_eV": -3.6}, "Sn 5s": {"electrons_per_atom": 1.7, "centre_eV": -6.92, "lower_mark_eV": -9.8, "upper_mark_eV": -1.7}, "Sn 5p": {"electrons_per_atom": 2.5, "centre_eV": -3.38, "lower_mark_eV": -7.4, "upper_mark_eV": -0.5}, "Sb 5s": {"electrons_per_atom": 1.8, "centre_eV": -9.15, "lower_mark_eV": -11.0, "upper_mark_eV": -3.5}, "Sb 5p": {"electrons_per_atom": 3.3, "centre_eV": -2.83, "lower_mark_eV": -6.4, "upper_mark_eV": -0.5}}, "states_at_the_fermi_level_per_eV_per_atom": 0.37, "mean_states_per_eV_per_atom_in_ranges_from_the_fermi_level": {"−1.5 to 0 eV": 0.45, "−0.3 to 0 eV": 0.42, "0 to 0.3 eV": 0.33, "0 to 1.5 eV": 0.35}, "shares_at_the_fermi_level_percent": {"Sn 5p": 48, "Sb 5p": 23, "Au 5d": 10, "Sn 5s": 8, "Sb 5s": 2, "the rest": 10}, "states_at_the_fermi_level_per_eV_per_atom_of_its_element": {"Au 5d": 0.091, "Sn 5s": 0.067, "Sn 5p": 0.42, "Sb 5s": 0.042, "Sb 5p": 0.59}}, "structure": {"cell": {"a": 7.707, "b": 5.309, "c": 8.86, "beta": 101.65}, "sites": [["Au", "2e", 0.0584, 0.25, 0.1878], ["Au", "2e", 0.5995, 0.25, 0.6007], ["Au", "2e", 0.684, 0.25, 0.1362], ["Sn", "2e", 0.4115, 0.25, 0.3032], ["Sn", "2e", 0.4228, 0.25, 0.8617], ["Sn", "2e", 0.8601, 0.25, 0.8817], ["Sb", "2e", 0.9045, 0.25, 0.4502]], "relaxed_in": "r²SCAN", "starting_structure": "a calculated one from the Alexandria database"}, "ground_state": {"method": "r²SCAN", "program": "our DFT code", "energy_above_hull_meV_per_atom": 100, "magnetic_order": "none"}, "notes_on_the_results": {"notes": ["Within 1.5 eV of the Fermi level the density of states, per eV and atom and averaged over about 0.1 eV, is highest (0.51) at −0.70 eV. Within 1.5 eV of the Fermi level it is lowest (0.33) at +0.10 eV."]}, "run_times": {"this_property": ["Our DFT code, r²SCAN single point with density of states (14 atoms, 140 k-points, 936-point k-mesh for the density of states): 71 s on 16 vCPUs (Intel Xeon)."]}}